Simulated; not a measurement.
{"material": "amorphous Ti₀.₆Er₀.₄O₁.₈ on GaN", "family": "amorphous insulators on GaN and silicon carbide", "design": {"channel": "GaN", "host": "Ti", "guest": "Er", "share": 0.4, "nitrogen": 0}, "what": "one periodic stack of amorphous Ti₀.₆Er₀.₄O₁.₈ and GaN(0001), with two interfaces", "formula": "Er16Ga120Ti24H18N120O81", "method": "Quenched from the melt with the learned potential PET-MAD, and partly relaxed in r²SCAN (our DFT code) with the channel's inner planes held. The barriers use this stack's line-up, HSE06 edges for the channel, and dielectric-dependent PBE0 edges for the vibrating glass. The channel is two mirrored halves, whose backs are capped with hydrogen and face each other across a gap.", "check_against_measurements": {"summary": "Barriers for holes were compared with 18 photoemission values from three groups, mostly of simple oxides on GaN. A change of insulator within one group's values was 0.63 eV off, against 1.03 eV for predicting no change, but among the metal oxides alone it was hardly better than predicting no change. Barriers for electrons failed the same check (1.6 eV off, no better than no change), and oxynitrides, the interface's own dipole and the other properties are unchecked.", "properties": {"barrier for holes": {"bar": "missed, with an error in a change of 0.63 eV, where 0.5 was allowed and predicting no change gives 1.03", "least_change_taken_as_resolved": "0.65 eV"}}, "failed": {"barrier for electrons": "an error in a change of 1.63 eV, against a bar of 0.50 and 1.60 for predicting no change"}}, "caveats": ["The learned potential treated Er as Y. DFT has Er with its 4f shell in the core, so the edges leave out any 4f levels.", "The hybrid's gaps of these glasses can miss those of real films by about 2 eV either way. Silica's is 9.9 eV against a measured 8.9 (Afanas'ev and Stesmans, 2000), and MgO's barriers on GaN are 2.3 eV for holes and 0.1 for electrons, against a measured 1.2 and 2.8 (Supardan and colleagues, 2019)."], "caution": "Some of these results are doubtful; see the notes after them.", "against_photoemission": "This very pair wasn't compared. In the check's TiO₂ on GaN, the insulator's conduction edge over the channel's valence edge is 0.53 eV above one group's measured value, and the barrier for holes is 0.34 eV above one group's measured value. This design may miss by another amount.", "quench_ps": 13.8, "barriers_ev": {"electrons": 1.434, "holes": 0.531}, "r2scan_gap_at_one_k_point_ev": 2.398, "largest_force_left_ev_angstrom": 0.066, "structure_from_learned_potential": {"lattice_angstrom": [[9.567, 5.524, 0.0], [-9.567, 5.524, 0.0], [0.0, 0.0, 46.919]], "sites_fractional": [["Ga", 0.0031, 0.5034, 0.5958], ["Ga", 0.17, 0.8314, 0.596], ["Ga", 0.0035, 0.9973, 0.6], ["Ga", 0.1691, 0.3398, 0.5993], ["Ga", 0.3387, 0.6704, 0.5949], ["Ga", 0.3328, 0.164, 0.6], ["Ga", 0.4997, 0.4993, 0.5953], ["Ga", 0.672, 0.8411, 0.6008], ["Ga", 0.506, 0.004, 0.597], ["Ga", 0.6654, 0.3343, 0.5982], ["Ga", 0.8342, 0.6665, 0.5983], ["Ga", 0.8389, 0.1703, 0.5993], ["N", 0.1702, 0.6671, 0.5825], ["N", 0.3368, 0.001, 0.5842], ["N", 0.1677, 0.1693, 0.5867], ["N", 0.3337, 0.5006, 0.5834], ["N", 0.5087, 0.8393, 0.5837], ["N", 0.4964, 0.329, 0.5838], ["N", 0.6692, 0.6724, 0.5851], ["N", 0.8402, 0.004, 0.5857], ["N", 0.6725, 0.1706, 0.5851], ["N", 0.8329, 0.5002, 0.5842], ["N", 0.0016, 0.831, 0.5843], ["N", 0.0018, 0.3347, 0.5841], ["Ga", 0.167, 0.6668, 0.5416], ["Ga", 0.3341, 0.0007, 0.5426], ["Ga", 0.1669, 0.167, 0.5438], ["Ga", 0.3327, 0.4993, 0.5421], ["Ga", 0.5023, 0.8347, 0.5424], ["Ga", 0.499, 0.3317, 0.5426], ["Ga", 0.6675, 0.6686, 0.5431], ["Ga", 0.8343, 0.0004, 0.5436], ["Ga", 0.6681, 0.1675, 0.543], ["Ga", 0.8328, 0.5001, 0.5426], ["Ga", 0.9998, 0.833, 0.5427], ["Ga", 0.0001, 0.3328, 0.5427], ["N", 0.0, 0.5, 0.529], ["N", 0.1667, 0.8333, 0.529], ["N", 0.0, 0.0, 0.529], ["N", 0.1667, 0.3333, 0.529], ["N", 0.3333, 0.6667, 0.529], ["N", 0.3333, 0.1667, 0.529], ["N", 0.5, 0.5, 0.529], ["N", 0.6667, 0.8333, 0.529], ["N", 0.5, 0.0, 0.529], ["N", 0.6667, 0.3333, 0.529], ["N", 0.8333, 0.6667, 0.529], ["N", 0.8333, 0.1667, 0.529], ["Ga", 0.0, 0.5, 0.4873], ["Ga", 0.1667, 0.8333, 0.4873], ["Ga", 0.0, 0.0, 0.4873], ["Ga", 0.1667, 0.3333, 0.4873], ["Ga", 0.3333, 0.6667, 0.4873], ["Ga", 0.3333, 0.1667, 0.4873], ["Ga", 0.5, 0.5, 0.4873], ["Ga", 0.6667, 0.8333, 0.4873], ["Ga", 0.5, 0.0, 0.4873], ["Ga", 0.6667, 0.3333, 0.4873], ["Ga", 0.8333, 0.6667, 0.4873], ["Ga", 0.8333, 0.1667, 0.4873], ["N", 0.1667, 0.6667, 0.4736], ["N", 0.3333, 1.0, 0.4736], ["N", 0.1667, 0.1667, 0.4736], ["N", 0.3333, 0.5, 0.4736], ["N", 0.5, 0.8333, 0.4736], ["N", 0.5, 0.3333, 0.4736], ["N", 0.6667, 0.6667, 0.4736], ["N", 0.8333, 1.0, 0.4736], ["N", 0.6667, 0.1667, 0.4736], ["N", 0.8333, 0.5, 0.4736], ["N", 0.0, 0.8333, 0.4736], ["N", 1.0, 0.3333, 0.4736], ["Ga", 0.1667, 0.6667, 0.4319], ["Ga", 0.3333, 1.0, 0.4319], ["Ga", 0.1667, 0.1667, 0.4319], ["Ga", 0.3333, 0.5, 0.4319], ["Ga", 0.5, 0.8333, 0.4319], ["Ga", 0.5, 0.3333, 0.4319], ["Ga", 0.6667, 0.6667, 0.4319], ["Ga", 0.8333, 1.0, 0.4319], ["Ga", 0.6667, 0.1667, 0.4319], ["Ga", 0.8333, 0.5, 0.4319], ["Ga", 0.0, 0.8333, 0.4319], ["Ga", 1.0, 0.3333, 0.4319], ["N", 0.0, 0.5, 0.4183], ["N", 0.1667, 0.8333, 0.4183], ["N", 0.0, 0.0, 0.4183], ["N", 0.1667, 0.3333, 0.4183], ["N", 0.3333, 0.6667, 0.4183], ["N", 0.3333, 0.1667, 0.4183], ["N", 0.5, 0.5, 0.4183], ["N", 0.6667, 0.8333, 0.4183], ["N", 0.5, 0.0, 0.4183], ["N", 0.6667, 0.3333, 0.4183], ["N", 0.8333, 0.6667, 0.4183], ["N", 0.8333, 0.1667, 0.4183], ["Ga", 0.0, 0.5, 0.3766], ["Ga", 0.1667, 0.8333, 0.3766], ["Ga", 0.0, 0.0, 0.3766], ["Ga", 0.1667, 0.3333, 0.3766], ["Ga", 0.3333, 0.6667, 0.3766], ["Ga", 0.3333, 0.1667, 0.3766], ["Ga", 0.5, 0.5, 0.3766], ["Ga", 0.6667, 0.8333, 0.3766], ["Ga", 0.5, 0.0, 0.3766], ["Ga", 0.6667, 0.3333, 0.3766], ["Ga", 0.8333, 0.6667, 0.3766], ["Ga", 0.8333, 0.1667, 0.3766], ["N", 0.1667, 0.6667, 0.3629], ["N", 0.3333, 1.0, 0.3629], ["N", 0.1667, 0.1667, 0.3629], ["N", 0.3333, 0.5, 0.3629], ["N", 0.5, 0.8333, 0.3629], ["N", 0.5, 0.3333, 0.3629], ["N", 0.6667, 0.6667, 0.3629], ["N", 0.8333, 1.0, 0.3629], ["N", 0.6667, 0.1667, 0.3629], ["N", 0.8333, 0.5, 0.3629], ["N", 0.0, 0.8333, 0.3629], ["N", 1.0, 0.3333, 0.3629], ["H", 0.3333, 1.0, 0.3412], ["H", 0.1667, 0.1667, 0.3412], ["H", 0.3333, 0.5, 0.3412], ["H", 0.5, 0.8333, 0.3412], ["H", 0.6667, 0.6667, 0.3412], ["H", 0.6667, 0.1667, 0.3412], ["H", 0.8333, 0.5, 0.3412], ["H", 0.0, 0.8333, 0.3412], ["H", 1.0, 0.3333, 0.3412], ["Ga", 0.001, 0.503, 0.9998], ["Ga", 0.1617, 0.8348, 0.0008], ["Ga", 0.9984, 0.0083, 0.9994], ["Ga", 0.1644, 0.3356, 0.9979], ["Ga", 0.3316, 0.6661, 0.9992], ["Ga", 0.3281, 0.1714, 0.9979], ["Ga", 0.4973, 0.5025, 0.0007], ["Ga", 0.6693, 0.8412, 0.9994], ["Ga", 0.4978, 0.0007, 0.007], ["Ga", 0.6656, 0.3358, 0.0014], ["Ga", 0.8324, 0.6692, 0.0025], ["Ga", 0.836, 0.1712, 0.0], ["N", 0.1675, 0.6701, 0.0139], ["N", 0.3317, 0.0045, 0.0129], ["N", 0.1642, 0.1711, 0.0137], ["N", 0.3307, 0.5002, 0.0134], ["N", 0.4985, 0.8338, 0.0137], ["N", 0.4963, 0.3339, 0.0137], ["N", 0.6638, 0.6716, 0.0138], ["N", 0.8328, 0.0052, 0.0145], ["N", 0.6662, 0.1682, 0.0135], ["N", 0.8344, 0.5018, 0.0144], ["N", 0.9972, 0.8395, 0.0141], ["N", 0.0005, 0.3367, 0.014], ["Ga", 0.1668, 0.6666, 0.0551], ["Ga", 0.3313, 0.001, 0.0557], ["Ga", 0.166, 0.1676, 0.0548], ["Ga", 0.3322, 0.4991, 0.055], ["Ga", 0.4999, 0.8313, 0.0559], ["Ga", 0.4987, 0.333, 0.0551], ["Ga", 0.666, 0.6674, 0.0554], ["Ga", 0.834, 0.0007, 0.0554], ["Ga", 0.6689, 0.1684, 0.0561], ["Ga", 0.8345, 0.5004, 0.0557], ["Ga", 0.9996, 0.8349, 0.0555], ["Ga", 0.0011, 0.334, 0.0551], ["N", 0.0, 0.5, 0.069], ["N", 0.1667, 0.8333, 0.069], ["N", 0.0, 0.0, 0.069], ["N", 0.1667, 0.3333, 0.069], ["N", 0.3333, 0.6667, 0.069], ["N", 0.3333, 0.1667, 0.069], ["N", 0.5, 0.5, 0.069], ["N", 0.6667, 0.8333, 0.069], ["N", 0.5, 0.0, 0.069], ["N", 0.6667, 0.3333, 0.069], ["N", 0.8333, 0.6667, 0.069], ["N", 0.8333, 0.1667, 0.069], ["Ga", 0.0, 0.5, 0.1107], ["Ga", 0.1667, 0.8333, 0.1107], ["Ga", 0.0, 0.0, 0.1107], ["Ga", 0.1667, 0.3333, 0.1107], ["Ga", 0.3333, 0.6667, 0.1107], ["Ga", 0.3333, 0.1667, 0.1107], ["Ga", 0.5, 0.5, 0.1107], ["Ga", 0.6667, 0.8333, 0.1107], ["Ga", 0.5, 0.0, 0.1107], ["Ga", 0.6667, 0.3333, 0.1107], ["Ga", 0.8333, 0.6667, 0.1107], ["Ga", 0.8333, 0.1667, 0.1107], ["N", 0.1667, 0.6667, 0.1244], ["N", 0.3333, 1.0, 0.1244], ["N", 0.1667, 0.1667, 0.1244], ["N", 0.3333, 0.5, 0.1244], ["N", 0.5, 0.8333, 0.1244], ["N", 0.5, 0.3333, 0.1244], ["N", 0.6667, 0.6667, 0.1244], ["N", 0.8333, 1.0, 0.1244], ["N", 0.6667, 0.1667, 0.1244], ["N", 0.8333, 0.5, 0.1244], ["N", 0.0, 0.8333, 0.1244], ["N", 1.0, 0.3333, 0.1244], ["Ga", 0.1667, 0.6667, 0.1661], ["Ga", 0.3333, 1.0, 0.1661], ["Ga", 0.1667, 0.1667, 0.1661], ["Ga", 0.3333, 0.5, 0.1661], ["Ga", 0.5, 0.8333, 0.1661], ["Ga", 0.5, 0.3333, 0.1661], ["Ga", 0.6667, 0.6667, 0.1661], ["Ga", 0.8333, 1.0, 0.1661], ["Ga", 0.6667, 0.1667, 0.1661], ["Ga", 0.8333, 0.5, 0.1661], ["Ga", 0.0, 0.8333, 0.1661], ["Ga", 1.0, 0.3333, 0.1661], ["N", 0.0, 0.5, 0.1797], ["N", 0.1667, 0.8333, 0.1797], ["N", 0.0, 0.0, 0.1797], ["N", 0.1667, 0.3333, 0.1797], ["N", 0.3333, 0.6667, 0.1797], ["N", 0.3333, 0.1667, 0.1797], ["N", 0.5, 0.5, 0.1797], ["N", 0.6667, 0.8333, 0.1797], ["N", 0.5, 0.0, 0.1797], ["N", 0.6667, 0.3333, 0.1797], ["N", 0.8333, 0.6667, 0.1797], ["N", 0.8333, 0.1667, 0.1797], ["Ga", 0.0, 0.5, 0.2214], ["Ga", 0.1667, 0.8333, 0.2214], ["Ga", 0.0, 0.0, 0.2214], ["Ga", 0.1667, 0.3333, 0.2214], ["Ga", 0.3333, 0.6667, 0.2214], ["Ga", 0.3333, 0.1667, 0.2214], ["Ga", 0.5, 0.5, 0.2214], ["Ga", 0.6667, 0.8333, 0.2214], ["Ga", 0.5, 0.0, 0.2214], ["Ga", 0.6667, 0.3333, 0.2214], ["Ga", 0.8333, 0.6667, 0.2214], ["Ga", 0.8333, 0.1667, 0.2214], ["N", 0.1667, 0.6667, 0.2351], ["N", 0.3333, 1.0, 0.2351], ["N", 0.1667, 0.1667, 0.2351], ["N", 0.3333, 0.5, 0.2351], ["N", 0.5, 0.8333, 0.2351], ["N", 0.5, 0.3333, 0.2351], ["N", 0.6667, 0.6667, 0.2351], ["N", 0.8333, 1.0, 0.2351], ["N", 0.6667, 0.1667, 0.2351], ["N", 0.8333, 0.5, 0.2351], ["N", 0.0, 0.8333, 0.2351], ["N", 1.0, 0.3333, 0.2351], ["H", 0.3333, 1.0, 0.2568], ["H", 0.1667, 0.1667, 0.2568], ["H", 0.3333, 0.5, 0.2568], ["H", 0.5, 0.8333, 0.2568], ["H", 0.6667, 0.6667, 0.2568], ["H", 0.6667, 0.1667, 0.2568], ["H", 0.8333, 0.5, 0.2568], ["H", 0.0, 0.8333, 0.2568], ["H", 1.0, 0.3333, 0.2568], ["O", 0.0118, 0.3893, 0.8517], ["O", 0.1388, 0.0099, 0.9098], ["O", 0.7705, 0.9036, 0.7666], ["Ti", 0.0313, 0.9169, 0.8184], ["Er", 0.9774, 0.8402, 0.9367], ["Ti", 0.7013, 0.322, 0.7904], ["O", 0.6562, 0.287, 0.7523], ["O", 0.1266, 0.0561, 0.6884], ["Ti", 0.0847, 0.6224, 0.7554], ["O", 0.0146, 0.5101, 0.635], ["O", 0.9823, 0.1874, 0.9163], ["O", 0.8495, 0.8142, 0.7229], ["Er", 0.5006, 0.182, 0.6703], ["Er", 0.9086, 0.1615, 0.788], ["O", 0.8676, 0.3344, 0.798], ["O", 0.8408, 0.1562, 0.7442], ["O", 0.4924, 0.4887, 0.6344], ["Ti", 0.4606, 0.1613, 0.7495], ["O", 0.4461, 0.861, 0.8058], ["O", 0.2888, 0.1646, 0.9604], ["O", 0.1349, 0.6534, 0.793], ["O", 0.1358, 0.8203, 0.9628], ["O", 0.7025, 0.5182, 0.9107], ["O", 0.3248, 0.954, 0.6808], ["Ti", 0.1633, 0.5194, 0.8705], ["O", 0.7906, 0.9815, 0.6934], ["O", 0.495, 0.9156, 0.8594], ["Er", 0.1917, 0.6973, 0.9362], ["Er", 0.3614, 0.5341, 0.7575], ["Er", 0.8155, 0.3077, 0.7193], ["O", 0.7034, 0.885, 0.6398], ["O", 0.0148, 0.9548, 0.638], ["O", 0.1752, 0.8028, 0.7457], ["Ti", 0.6635, 0.4962, 0.9477], ["O", 0.1607, 0.3411, 0.9579], ["O", 0.8548, 0.1925, 0.9608], ["Ti", 0.8311, 0.8824, 0.8713], ["Ti", 0.3596, 0.8427, 0.6537], ["Er", 0.3484, 0.8081, 0.719], ["O", 0.7045, 0.0203, 0.8068], ["O", 0.6619, 0.3489, 0.9627], ["O", 0.9843, 0.0182, 0.96], ["Ti", 0.8112, 0.017, 0.9363], ["Ti", 0.0499, 0.6308, 0.6668], ["Er", 0.3647, 0.5218, 0.928], ["O", 0.3095, 0.1235, 0.7735], ["O", 0.3343, 0.8844, 0.9082], ["O", 0.2251, 0.6756, 0.6794], ["O", 0.96, 0.7759, 0.7944], ["O", 0.4203, 0.5567, 0.7122], ["O", 0.3109, 0.1155, 0.6389], ["O", 0.0195, 0.4966, 0.9609], ["O", 0.8575, 0.1919, 0.6397], ["Ti", 0.1643, 0.9661, 0.6602], ["Ti", 0.0033, 0.344, 0.6569], ["O", 0.8304, 0.8871, 0.9119], ["O", 0.4619, 0.7224, 0.9022], ["Ti", 0.8552, 0.9788, 0.732], ["O", 0.6724, 0.1482, 0.6866], ["O", 0.75, 0.4947, 0.7992], ["O", 0.6682, 0.7595, 0.8579], ["O", 0.049, 0.2829, 0.6906], ["Ti", 0.6476, 0.5063, 0.6541], ["Ti", 0.5834, 0.844, 0.7811], ["O", 0.6214, 0.4075, 0.6889], ["Er", 0.9637, 0.5385, 0.8239], ["Ti", 0.1761, 0.23, 0.702], ["Ti", 0.9978, 0.3418, 0.9381], ["Er", 0.3947, 0.5675, 0.6664], ["O", 0.4804, 0.7754, 0.7499], ["O", 0.2013, 0.5762, 0.7387], ["O", 0.6899, 0.8965, 0.9621], ["O", 0.1617, 0.5018, 0.9114], ["O", 0.3022, 0.315, 0.912], ["O", 0.9512, 0.4582, 0.6848], ["Ti", 0.183, 0.1882, 0.7677], ["Ti", 0.6723, 0.9961, 0.6677], ["O", 0.9697, 0.8493, 0.856], ["O", 0.5301, 0.6754, 0.7963], ["O", 0.6856, 0.0299, 0.9101], ["O", 0.3118, 0.5215, 0.857], ["O", 0.2033, 0.9436, 0.828], ["Er", 0.7912, 0.6535, 0.7599], ["O", 0.1593, 0.6739, 0.8586], ["O", 0.5377, 0.1566, 0.8025], ["O", 0.4333, 0.2103, 0.7153], ["O", 0.8426, 0.5228, 0.8612], ["O", 0.332, 0.3406, 0.6816], ["O", 0.8136, 0.6436, 0.6382], ["O", 0.6867, 0.1878, 0.8508], ["O", 0.0462, 0.1018, 0.7394], ["Er", 0.1744, 0.8779, 0.8759], ["O", 0.8991, 0.5355, 0.7451], ["O", 0.1769, 0.3346, 0.782], ["O", 0.3678, 0.6995, 0.6334], ["O", 0.8136, 0.654, 0.9631], ["O", 0.0501, 0.07, 0.7982], ["Er", 0.8392, 0.8204, 0.6726], ["O", 0.1642, 0.3788, 0.6382], ["Ti", 0.4859, 0.4271, 0.713], ["Ti", 0.5001, 0.8955, 0.898], ["Er", 0.4735, 0.7132, 0.8409], ["O", 0.5001, 0.8473, 0.6809], ["O", 0.3407, 0.6653, 0.9606], ["Er", 0.2838, 0.8974, 0.7877], ["O", 0.1876, 0.8155, 0.6356], ["O", 0.8839, 0.374, 0.9097], ["O", 0.0219, 0.7734, 0.678], ["O", 0.2927, 0.3155, 0.736], ["O", 0.4409, 0.9946, 0.7487], ["O", 0.8812, 0.0461, 0.8561], ["O", 0.5114, 0.5092, 0.9608], ["Er", 0.8535, 0.2053, 0.8769], ["Ti", 0.1815, 0.1725, 0.9316], ["O", 0.5153, 0.0048, 0.6376], ["Ti", 0.862, 0.5232, 0.8969], ["Ti", 0.5826, 0.0516, 0.8274], ["O", 0.6359, 0.3391, 0.6367], ["O", 0.5685, 0.5002, 0.7471], ["O", 0.0172, 0.6989, 0.9073], ["O", 0.6286, 0.6339, 0.6773]]}, "structure_after_r2scan": {"lattice_angstrom": [[9.567, 5.524, 0.0], [-9.567, 5.524, 0.0], [0.0, 0.0, 46.919]], "sites_fractional": [["Ga", 0.0035, 0.4982, 0.5962], ["Ga", 0.17, 0.8258, 0.5968], ["Ga", 0.0022, 0.9913, 0.6008], ["Ga", 0.1676, 0.3337, 0.597], ["Ga", 0.3388, 0.665, 0.5961], ["Ga", 0.3314, 0.158, 0.5999], ["Ga", 0.5008, 0.4973, 0.5967], ["Ga", 0.6716, 0.8357, 0.6015], ["Ga", 0.5043, 0.9986, 0.5972], ["Ga", 0.6644, 0.3296, 0.5982], ["Ga", 0.8333, 0.6626, 0.5982], ["Ga", 0.8394, 0.1658, 0.5994], ["N", 0.1706, 0.6619, 0.5829], ["N", 0.3358, 0.9959, 0.5841], ["N", 0.1663, 0.1625, 0.5863], ["N", 0.3356, 0.4972, 0.5834], ["N", 0.5075, 0.834, 0.5841], ["N", 0.4958, 0.3264, 0.5844], ["N", 0.6689, 0.6684, 0.5851], ["N", 0.8397, 0.9994, 0.586], ["N", 0.672, 0.1663, 0.5853], ["N", 0.8332, 0.496, 0.5846], ["N", 0.002, 0.8267, 0.5846], ["N", 0.9999, 0.3302, 0.5835], ["Ga", 0.1673, 0.6663, 0.5419], ["Ga", 0.3339, 0.9999, 0.5427], ["Ga", 0.1664, 0.1654, 0.5437], ["Ga", 0.3336, 0.4996, 0.5422], ["Ga", 0.5021, 0.8339, 0.5428], ["Ga", 0.4988, 0.3318, 0.5429], ["Ga", 0.6672, 0.6681, 0.5433], ["Ga", 0.8343, 0.9997, 0.5439], ["Ga", 0.668, 0.167, 0.5431], ["Ga", 0.833, 0.4997, 0.5428], ["Ga", 1.0, 0.8326, 0.543], ["Ga", 0.9995, 0.3324, 0.5424], ["N", 0.0, 0.5, 0.529], ["N", 0.1667, 0.8333, 0.529], ["N", 0.0, 0.0, 0.529], ["N", 0.1667, 0.3333, 0.529], ["N", 0.3333, 0.6667, 0.529], ["N", 0.3333, 0.1667, 0.529], ["N", 0.5, 0.5, 0.529], ["N", 0.6667, 0.8333, 0.529], ["N", 0.5, 0.0, 0.529], ["N", 0.6667, 0.3333, 0.529], ["N", 0.8333, 0.6667, 0.529], ["N", 0.8333, 0.1667, 0.529], ["Ga", 0.0, 0.5, 0.4873], ["Ga", 0.1667, 0.8333, 0.4873], ["Ga", 0.0, 0.0, 0.4873], ["Ga", 0.1667, 0.3333, 0.4873], ["Ga", 0.3333, 0.6667, 0.4873], ["Ga", 0.3333, 0.1667, 0.4873], ["Ga", 0.5, 0.5, 0.4873], ["Ga", 0.6667, 0.8333, 0.4873], ["Ga", 0.5, 0.0, 0.4873], ["Ga", 0.6667, 0.3333, 0.4873], ["Ga", 0.8333, 0.6667, 0.4873], ["Ga", 0.8333, 0.1667, 0.4873], ["N", 0.1667, 0.6667, 0.4736], ["N", 0.3333, 1.0, 0.4736], ["N", 0.1667, 0.1667, 0.4736], ["N", 0.3333, 0.5, 0.4736], ["N", 0.5, 0.8333, 0.4736], ["N", 0.5, 0.3333, 0.4736], ["N", 0.6667, 0.6667, 0.4736], ["N", 0.8333, 1.0, 0.4736], ["N", 0.6667, 0.1667, 0.4736], ["N", 0.8333, 0.5, 0.4736], ["N", 0.0, 0.8333, 0.4736], ["N", 1.0, 0.3333, 0.4736], ["Ga", 0.1667, 0.6667, 0.4319], ["Ga", 0.3333, 1.0, 0.4319], ["Ga", 0.1667, 0.1667, 0.4319], ["Ga", 0.3333, 0.5, 0.4319], ["Ga", 0.5, 0.8333, 0.4319], ["Ga", 0.5, 0.3333, 0.4319], ["Ga", 0.6667, 0.6667, 0.4319], ["Ga", 0.8333, 1.0, 0.4319], ["Ga", 0.6667, 0.1667, 0.4319], ["Ga", 0.8333, 0.5, 0.4319], ["Ga", 0.0, 0.8333, 0.4319], ["Ga", 1.0, 0.3333, 0.4319], ["N", 0.0, 0.5, 0.4183], ["N", 0.1667, 0.8333, 0.4183], ["N", 0.0, 0.0, 0.4183], ["N", 0.1667, 0.3333, 0.4183], ["N", 0.3333, 0.6667, 0.4183], ["N", 0.3333, 0.1667, 0.4183], ["N", 0.5, 0.5, 0.4183], ["N", 0.6667, 0.8333, 0.4183], ["N", 0.5, 0.0, 0.4183], ["N", 0.6667, 0.3333, 0.4183], ["N", 0.8333, 0.6667, 0.4183], ["N", 0.8333, 0.1667, 0.4183], ["Ga", 0.0, 0.5, 0.3766], ["Ga", 0.1667, 0.8333, 0.3766], ["Ga", 0.0, 0.0, 0.3766], ["Ga", 0.1667, 0.3333, 0.3766], ["Ga", 0.3333, 0.6667, 0.3766], ["Ga", 0.3333, 0.1667, 0.3766], ["Ga", 0.5, 0.5, 0.3766], ["Ga", 0.6667, 0.8333, 0.3766], ["Ga", 0.5, 0.0, 0.3766], ["Ga", 0.6667, 0.3333, 0.3766], ["Ga", 0.8333, 0.6667, 0.3766], ["Ga", 0.8333, 0.1667, 0.3766], ["N", 0.1667, 0.6667, 0.3629], ["N", 0.3333, 1.0, 0.3629], ["N", 0.1667, 0.1667, 0.3629], ["N", 0.3333, 0.5, 0.3629], ["N", 0.5, 0.8333, 0.3629], ["N", 0.5, 0.3333, 0.3629], ["N", 0.6667, 0.6667, 0.3629], ["N", 0.8333, 1.0, 0.3629], ["N", 0.6667, 0.1667, 0.3629], ["N", 0.8333, 0.5, 0.3629], ["N", 0.0, 0.8333, 0.3629], ["N", 1.0, 0.3333, 0.3629], ["H", 0.3333, 1.0, 0.3412], ["H", 0.1667, 0.1667, 0.3412], ["H", 0.3333, 0.5, 0.3412], ["H", 0.5, 0.8333, 0.3412], ["H", 0.6667, 0.6667, 0.3412], ["H", 0.6667, 0.1667, 0.3412], ["H", 0.8333, 0.5, 0.3412], ["H", 0.0, 0.8333, 0.3412], ["H", 1.0, 0.3333, 0.3412], ["Ga", 0.9998, 0.5024, 0.9992], ["Ga", 0.1603, 0.8338, 0.9997], ["Ga", 0.9977, 0.0077, 0.9985], ["Ga", 0.1631, 0.3354, 0.9976], ["Ga", 0.3299, 0.6664, 0.9989], ["Ga", 0.327, 0.1709, 0.9975], ["Ga", 0.4963, 0.5025, 0.0004], ["Ga", 0.6687, 0.841, 0.9991], ["Ga", 0.4973, 0.0009, 0.0064], ["Ga", 0.6645, 0.3365, 0.0008], ["Ga", 0.8315, 0.6694, 0.0018], ["Ga", 0.8349, 0.1707, 0.9995], ["N", 0.1657, 0.6697, 0.0136], ["N", 0.3304, 0.0036, 0.0125], ["N", 0.1633, 0.1709, 0.0133], ["N", 0.3297, 0.5002, 0.0131], ["N", 0.4979, 0.8337, 0.0135], ["N", 0.4953, 0.3339, 0.0134], ["N", 0.6633, 0.6713, 0.0136], ["N", 0.8328, 0.0054, 0.0141], ["N", 0.6658, 0.169, 0.0132], ["N", 0.8337, 0.5023, 0.014], ["N", 0.9966, 0.8394, 0.0136], ["N", 0.9994, 0.3365, 0.0136], ["Ga", 0.1663, 0.6666, 0.0549], ["Ga", 0.3309, 0.0008, 0.0553], ["Ga", 0.1657, 0.1676, 0.0545], ["Ga", 0.332, 0.4991, 0.0547], ["Ga", 0.4997, 0.8313, 0.0556], ["Ga", 0.4985, 0.3331, 0.0549], ["Ga", 0.666, 0.6673, 0.0552], ["Ga", 0.8341, 0.0008, 0.0551], ["Ga", 0.6688, 0.1685, 0.0558], ["Ga", 0.8345, 0.5007, 0.0553], ["Ga", 0.9994, 0.8349, 0.0551], ["Ga", 0.001, 0.3341, 0.0548], ["N", 0.0, 0.5, 0.069], ["N", 0.1667, 0.8333, 0.069], ["N", 0.0, 0.0, 0.069], ["N", 0.1667, 0.3333, 0.069], ["N", 0.3333, 0.6667, 0.069], ["N", 0.3333, 0.1667, 0.069], ["N", 0.5, 0.5, 0.069], ["N", 0.6667, 0.8333, 0.069], ["N", 0.5, 0.0, 0.069], ["N", 0.6667, 0.3333, 0.069], ["N", 0.8333, 0.6667, 0.069], ["N", 0.8333, 0.1667, 0.069], ["Ga", 0.0, 0.5, 0.1107], ["Ga", 0.1667, 0.8333, 0.1107], ["Ga", 0.0, 0.0, 0.1107], ["Ga", 0.1667, 0.3333, 0.1107], ["Ga", 0.3333, 0.6667, 0.1107], ["Ga", 0.3333, 0.1667, 0.1107], ["Ga", 0.5, 0.5, 0.1107], ["Ga", 0.6667, 0.8333, 0.1107], ["Ga", 0.5, 0.0, 0.1107], ["Ga", 0.6667, 0.3333, 0.1107], ["Ga", 0.8333, 0.6667, 0.1107], ["Ga", 0.8333, 0.1667, 0.1107], ["N", 0.1667, 0.6667, 0.1244], ["N", 0.3333, 1.0, 0.1244], ["N", 0.1667, 0.1667, 0.1244], ["N", 0.3333, 0.5, 0.1244], ["N", 0.5, 0.8333, 0.1244], ["N", 0.5, 0.3333, 0.1244], ["N", 0.6667, 0.6667, 0.1244], ["N", 0.8333, 1.0, 0.1244], ["N", 0.6667, 0.1667, 0.1244], ["N", 0.8333, 0.5, 0.1244], ["N", 0.0, 0.8333, 0.1244], ["N", 1.0, 0.3333, 0.1244], ["Ga", 0.1667, 0.6667, 0.1661], ["Ga", 0.3333, 1.0, 0.1661], ["Ga", 0.1667, 0.1667, 0.1661], ["Ga", 0.3333, 0.5, 0.1661], ["Ga", 0.5, 0.8333, 0.1661], ["Ga", 0.5, 0.3333, 0.1661], ["Ga", 0.6667, 0.6667, 0.1661], ["Ga", 0.8333, 1.0, 0.1661], ["Ga", 0.6667, 0.1667, 0.1661], ["Ga", 0.8333, 0.5, 0.1661], ["Ga", 0.0, 0.8333, 0.1661], ["Ga", 1.0, 0.3333, 0.1661], ["N", 0.0, 0.5, 0.1797], ["N", 0.1667, 0.8333, 0.1797], ["N", 0.0, 0.0, 0.1797], ["N", 0.1667, 0.3333, 0.1797], ["N", 0.3333, 0.6667, 0.1797], ["N", 0.3333, 0.1667, 0.1797], ["N", 0.5, 0.5, 0.1797], ["N", 0.6667, 0.8333, 0.1797], ["N", 0.5, 0.0, 0.1797], ["N", 0.6667, 0.3333, 0.1797], ["N", 0.8333, 0.6667, 0.1797], ["N", 0.8333, 0.1667, 0.1797], ["Ga", 0.0, 0.5, 0.2214], ["Ga", 0.1667, 0.8333, 0.2214], ["Ga", 0.0, 0.0, 0.2214], ["Ga", 0.1667, 0.3333, 0.2214], ["Ga", 0.3333, 0.6667, 0.2214], ["Ga", 0.3333, 0.1667, 0.2214], ["Ga", 0.5, 0.5, 0.2214], ["Ga", 0.6667, 0.8333, 0.2214], ["Ga", 0.5, 0.0, 0.2214], ["Ga", 0.6667, 0.3333, 0.2214], ["Ga", 0.8333, 0.6667, 0.2214], ["Ga", 0.8333, 0.1667, 0.2214], ["N", 0.1667, 0.6667, 0.2351], ["N", 0.3333, 1.0, 0.2351], ["N", 0.1667, 0.1667, 0.2351], ["N", 0.3333, 0.5, 0.2351], ["N", 0.5, 0.8333, 0.2351], ["N", 0.5, 0.3333, 0.2351], ["N", 0.6667, 0.6667, 0.2351], ["N", 0.8333, 1.0, 0.2351], ["N", 0.6667, 0.1667, 0.2351], ["N", 0.8333, 0.5, 0.2351], ["N", 0.0, 0.8333, 0.2351], ["N", 1.0, 0.3333, 0.2351], ["H", 0.3333, 1.0, 0.2568], ["H", 0.1667, 0.1667, 0.2568], ["H", 0.3333, 0.5, 0.2568], ["H", 0.5, 0.8333, 0.2568], ["H", 0.6667, 0.6667, 0.2568], ["H", 0.6667, 0.1667, 0.2568], ["H", 0.8333, 0.5, 0.2568], ["H", 0.0, 0.8333, 0.2568], ["H", 1.0, 0.3333, 0.2568], ["O", 0.007, 0.3828, 0.8521], ["O", 0.1355, 0.0053, 0.9091], ["O", 0.7698, 0.9334, 0.7638], ["Ti", 0.0375, 0.9374, 0.8183], ["Er", 0.9755, 0.8384, 0.9358], ["Ti", 0.7011, 0.332, 0.7898], ["O", 0.644, 0.29, 0.7526], ["O", 0.1411, 0.0534, 0.6888], ["Ti", 0.0867, 0.6076, 0.7542], ["O", 0.0166, 0.4977, 0.6355], ["O", 0.9738, 0.1832, 0.9156], ["O", 0.8659, 0.8312, 0.723], ["Er", 0.4898, 0.1712, 0.6711], ["Er", 0.8901, 0.1548, 0.7841], ["O", 0.8622, 0.3307, 0.7973], ["O", 0.846, 0.1787, 0.7399], ["O", 0.5013, 0.4975, 0.6362], ["Ti", 0.4531, 0.1389, 0.7519], ["O", 0.4309, 0.8582, 0.8056], ["O", 0.2907, 0.1645, 0.9598], ["O", 0.1172, 0.6424, 0.7923], ["O", 0.1317, 0.8169, 0.9617], ["O", 0.6978, 0.5149, 0.9102], ["O", 0.3179, 0.939, 0.6797], ["Ti", 0.1609, 0.5185, 0.8701], ["O", 0.8036, 0.9869, 0.6914], ["O", 0.4893, 0.9046, 0.8586], ["Er", 0.1837, 0.6921, 0.9353], ["Er", 0.3879, 0.5414, 0.7556], ["Er", 0.789, 0.3143, 0.7171], ["O", 0.703, 0.8738, 0.6403], ["O", 0.0107, 0.9437, 0.6387], ["O", 0.1688, 0.7885, 0.7448], ["Ti", 0.6611, 0.5, 0.9473], ["O", 0.1566, 0.3401, 0.9576], ["O", 0.8508, 0.188, 0.9603], ["Ti", 0.8241, 0.8775, 0.8704], ["Ti", 0.3653, 0.8303, 0.6549], ["Er", 0.3505, 0.8086, 0.7201], ["O", 0.6908, 0.0264, 0.8042], ["O", 0.6621, 0.354, 0.9622], ["O", 0.9859, 0.0158, 0.959], ["Ti", 0.8045, 0.0112, 0.9352], ["Ti", 0.0536, 0.622, 0.6674], ["Er", 0.354, 0.5171, 0.9295], ["O", 0.2911, 0.0969, 0.7731], ["O", 0.321, 0.87, 0.9063], ["O", 0.2256, 0.6653, 0.6805], ["O", 0.9851, 0.8113, 0.791], ["O", 0.4186, 0.5475, 0.7079], ["O", 0.3075, 0.1038, 0.6383], ["O", 0.0141, 0.4945, 0.9602], ["O", 0.8631, 0.1851, 0.6399], ["Ti", 0.165, 0.9543, 0.6603], ["Ti", 0.0075, 0.3357, 0.6576], ["O", 0.8281, 0.8822, 0.9112], ["O", 0.4539, 0.7138, 0.9033], ["Ti", 0.8663, 0.9952, 0.7302], ["O", 0.6719, 0.1457, 0.684], ["O", 0.7705, 0.513, 0.7971], ["O", 0.6631, 0.759, 0.8555], ["O", 0.1226, 0.3191, 0.687], ["Ti", 0.6513, 0.4934, 0.6548], ["Ti", 0.5684, 0.8571, 0.7777], ["O", 0.6376, 0.3882, 0.6906], ["Er", 0.9605, 0.5249, 0.8249], ["Ti", 0.2128, 0.2304, 0.7032], ["Ti", 0.9917, 0.3379, 0.9377], ["Er", 0.3421, 0.5081, 0.6647], ["O", 0.4954, 0.7745, 0.7443], ["O", 0.2217, 0.5817, 0.7395], ["O", 0.6874, 0.8911, 0.9616], ["O", 0.158, 0.5006, 0.9111], ["O", 0.292, 0.3146, 0.9118], ["O", 0.9558, 0.4402, 0.6847], ["Ti", 0.1937, 0.1983, 0.7686], ["Ti", 0.6748, 0.9954, 0.6675], ["O", 0.9645, 0.8489, 0.8542], ["O", 0.525, 0.6899, 0.7931], ["O", 0.6794, 0.0224, 0.9094], ["O", 0.3082, 0.5301, 0.8542], ["O", 0.2032, 0.951, 0.8289], ["Er", 0.8228, 0.6676, 0.7582], ["O", 0.1414, 0.6651, 0.8572], ["O", 0.5408, 0.175, 0.804], ["O", 0.4297, 0.1468, 0.7159], ["O", 0.8321, 0.512, 0.8602], ["O", 0.3736, 0.3235, 0.6812], ["O", 0.8062, 0.6352, 0.6377], ["O", 0.6789, 0.1756, 0.8523], ["O", 0.0574, 0.1244, 0.739], ["Er", 0.1625, 0.8671, 0.875], ["O", 0.9022, 0.533, 0.7415], ["O", 0.2264, 0.3612, 0.7813], ["O", 0.3649, 0.68, 0.6349], ["O", 0.812, 0.6583, 0.9624], ["O", 0.0496, 0.0916, 0.7983], ["Er", 0.8406, 0.816, 0.6733], ["O", 0.1637, 0.3692, 0.6354], ["Ti", 0.5306, 0.4681, 0.7104], ["Ti", 0.4909, 0.8849, 0.8973], ["Er", 0.4719, 0.7155, 0.8373], ["O", 0.5041, 0.8544, 0.6822], ["O", 0.3302, 0.6624, 0.9603], ["Er", 0.2552, 0.8781, 0.7885], ["O", 0.1866, 0.8018, 0.6358], ["O", 0.8789, 0.3693, 0.909], ["O", 0.0162, 0.7589, 0.6775], ["O", 0.3262, 0.3107, 0.7364], ["O", 0.4422, 0.9717, 0.7558], ["O", 0.8749, 0.0426, 0.8557], ["O", 0.506, 0.509, 0.9603], ["Er", 0.8503, 0.2002, 0.8768], ["Ti", 0.1791, 0.1669, 0.9313], ["O", 0.5112, 0.9933, 0.6371], ["Ti", 0.8553, 0.5177, 0.8961], ["Ti", 0.5721, 0.0528, 0.8272], ["O", 0.6311, 0.3297, 0.6368], ["O", 0.6003, 0.5398, 0.7451], ["O", 0.0094, 0.6947, 0.9066], ["O", 0.6537, 0.6152, 0.6838]]}, "definitions": "The barrier for holes is the channel's valence edge less the insulator's, and that for electrons is the insulator's conduction edge less the channel's. By our own rule, the glass's valence edge passes over one filled level for every 20 anions, which in oxides usually puts it 0.2 to 0.7 eV under the highest, and with nitrogen can put it further. Its conduction edge passes over up to as many empty levels that are spread over fewer than ten atoms.", "notes_on_the_results": {"known_limit": "Against 12 measured cases on GaN and SiC, ten of this method's conduction edges were within about 0.8 eV, as often high as low. MgO's was about 3 eV too low, and that of an oxide of Al and Ti 1.5 eV too high. So a change in the barrier for electrons between insulators was no better than predicting none. Where our DFT code holds a lanthanide's 4f shell in the core, it uses pslibrary's PAW files with an added f projector. That projector was set by agreement with VASP, so a repeat in VASP isn't wholly independent. "}, "run_times": ["r²SCAN and HSE06 on the channel's crystal in our DFT code (4 atoms): 11 s on 16 vCPUs (Intel Xeon).", "melt, quench and vibrations of the glass with PET-MAD, 6 runs (98 atoms): 1,805 to 2,262 s each on 4 vCPUs (AMD EPYC).", "r²SCAN relaxation of the glass in our DFT code, 6 runs (98 atoms): 134 to 390 s each on 16 vCPUs (AMD EPYC).", "levels of the glass in our DFT code, once with HSE06 and twice with dielectric-dependent PBE0, 6 runs (98 atoms): 237 to 1,114 s each on 16 vCPUs (AMD EPYC, Intel Xeon).", "melt and quench of the insulator on the channel with PET-MAD, 10 runs (289 atoms): 1,018 to 2,048 s each on 16 vCPUs (AMD EPYC).", "r²SCAN relaxation of the stack in our DFT code, 10 runs (379 atoms): 440 to 1,015 s each on 16 vCPUs (AMD EPYC, Intel Xeon)."]}